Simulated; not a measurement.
{"formula": "NdCoGa", "space_group": "Pnma", "property": "orbital make-up of the electronic states", "method": {"name": "r²SCAN, with Löwdin's projections of the states", "program": "our DFT code", "known_error": "In our tests on 61 crystals, our DFT code and VASP agreed within 0.05 eV on a centre and 1 point on a share nine times in ten, but another choice of orbitals often changes a share by 10 to 60% of itself, and typically moves a centre by 0.1 eV, or by 0.3 for an early metal's d and 0.7 for a metal's p."}, "notes": ["Our DFT code projects the states on free atoms' orbitals, made orthogonal by Löwdin's method, and our own script averages over energy, so counts and shares are approximate.", "A shell's centre is the mean energy of the middle 80% of its filled states, over all its element's atoms, and its marks are the means around their 10% and 90% points. Its count includes its share of the bonds, so a formally empty shell has one too.", "Energies are from the Fermi level, and states are counted down to −12 eV, or −17 for Nd 5d, Ga 4s and Ga 4p. A shell may have gaps between its marks, so its centre is a mean and needn't be a level. Weight in a distant band can pull a mark far out, and the centre too.", "Densities of states are of both spins, and are converged to about 5%, except beside narrow peaks and in dips. Those at the Fermi level are averaged over about 0.1 eV, so beside a steep edge they take in its tail.", "The rest of the states lies in shells that aren't named, such as most elements' outer s, or in no orbital, as between the atoms. Most metals' empty p shells aren't projected on, so their neighbours' counts and shares take in part of that weight.", "The d shell of Nd is wide enough to take in part of the neighbours' states, so its weight in the filled states and at the Fermi level can be too high.", "The remaining notes are on the crystal's structure and ground state.", "Nd is calculated as trivalent, with its 4f electrons held in the core, so their moment and levels are left out. Its PAW file is pslibrary's, regenerated with an added f projector that was set by agreement with VASP.", "r²SCAN puts the magnetic metals Cr, Fe and Co too low in energy beside many of their compounds, so one that has been made can seem unstable, most of all where that element is among its competing phases.", "A non-collinear magnetic order, of which none was calculated, may be lower.", "r²SCAN can give a metal moments that are too large, or that the real one lacks, and can choose the wrong order."], "caution": "The crystal's structure or ground state is in some doubt; see the notes after the results.", "values": {"filled_shells": {"Nd 5d": {"electrons_per_atom": 2.4, "centre_eV": -1.94, "lower_mark_eV": -5.7, "upper_mark_eV": -0.3}, "Co 3d": {"electrons_per_atom": 7.7, "centre_eV": -2.01, "lower_mark_eV": -3.3, "upper_mark_eV": -0.8}, "Ga 4s": {"electrons_per_atom": 1.2, "centre_eV": -6.47, "lower_mark_eV": -7.5, "upper_mark_eV": -3.4}, "Ga 4p": {"electrons_per_atom": 2.3, "centre_eV": -2.11, "lower_mark_eV": -4.0, "upper_mark_eV": -0.4}}, "states_at_the_fermi_level_per_eV_per_atom": 0.53, "mean_states_per_eV_per_atom_in_ranges_from_the_fermi_level": {"−1.5 to 0 eV": 1.11, "−0.3 to 0 eV": 0.8, "0 to 0.3 eV": 0.5, "0 to 1.5 eV": 0.5}, "shares_at_the_fermi_level_percent": {"Nd 5d": 35, "Co 3d": 32, "Ga 4p": 25, "Ga 4s": 1, "the rest": 7}, "states_at_the_fermi_level_per_eV_per_atom_of_its_element": {"Nd 5d": 0.55, "Co 3d": 0.5, "Ga 4s": 0.016, "Ga 4p": 0.4}}, "structure": {"cell": {"a": 7.536, "b": 4.557, "c": 6.794}, "sites": [["Nd", "4c", 0.0352, 0.25, 0.1857], ["Co", "4c", 0.3587, 0.25, 0.9321], ["Ga", "4c", 0.187, 0.25, 0.615]], "relaxed_in": "r²SCAN", "starting_structure": "a calculated one from the Materials Project"}, "ground_state": {"method": "r²SCAN", "program": "our DFT code", "energy_above_hull_meV_per_atom": 75, "magnetic_order_without_4f_moments": "antiferromagnetic"}, "repeats": [{"of": "the analysis of the shells", "report": ["Our own script projected VASP's r²SCAN states of our DFT code's structure on free atoms' orbitals, made orthogonal by Löwdin's method, so counts and shares are approximate.", "Filled states per atom, of the shells that this analysis covers, with their centre, and in brackets their mean energies around the 10% and the 90% mark: Nd 5d, 2.5 electrons at −1.97 eV (−5.75 to −0.28); Co 3d, 7.7 electrons at −2.03 eV (−3.31 to −0.77); Ga 4s, 1.2 electrons at −6.45 eV (−7.46 to −3.29); Ga 4p, 2.2 electrons at −2.08 eV (−3.94 to −0.43).", "Energies are from the Fermi level, and states are counted down to −12 eV, or −17 for Nd 5d, Ga 4s and Ga 4p. A shell may have gaps between its marks, and a little weight in a distant band can pull either one far out. The d shell of Nd is wide enough to take in part of its neighbours' states, so its count can be too high."]}, {"of": "the analysis of the Fermi level", "report": ["Our own script projected VASP's r²SCAN states of our DFT code's structure on free atoms' orbitals, made orthogonal by Löwdin's method, so counts and shares are approximate.", "States at the Fermi level, per eV and per atom of each element: Nd 5d 0.553, Co 3d 0.486, Ga 4s 0.016 and Ga 4p 0.400. So the states there are 35% Nd 5d, 31% Co 3d, 1% Ga 4s, 26% Ga 4p and 7% in other orbitals. The d shell of Nd is wide enough to take in part of its neighbours' states, so its share can be too high.", "All the states, of both spins, per eV and atom: 0.521 at the Fermi level. Below it they average 0.801 over 0.3 eV and 1.097 over 1.5 eV, and above it 0.496 and 0.497.", "Within 1.5 eV of the Fermi level, and averaged over about 0.1 eV, that density is highest (1.62) at −1.35 eV, and stays above half of that from −1.83 to −0.68 eV, which reaches beyond those 1.5 eV. It is lowest (0.34) at +1.30 eV."]}], "notes_on_the_results": {"notes": ["Within 1.5 eV of the Fermi level the density of states, per eV and atom and averaged over about 0.1 eV, is highest (1.62) at −1.35 eV. It stays above half of that from −1.83 to −0.68 eV, which reaches beyond those 1.5 eV. Within 1.5 eV of the Fermi level it is lowest (0.34) at +1.30 eV.", "The remaining notes are on the crystal's structure and ground state.", "The crystal's relaxation moved far from the starting structure.", "In its magnetic order, a distortion shifts atoms by up to 0.01 Å, which is averaged out in the structure that is given."]}, "run_times": {"this_property": ["Our DFT code, r²SCAN single point with density of states (24 atoms, 120 k-points, 720-point k-mesh for the density of states, spin-polarised): 4.0 min on 16 vCPUs (AMD EPYC)."]}}